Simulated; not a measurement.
{"formula": "YMnGa2", "space_group": "Cmcm", "property": "magnetocrystalline anisotropy and orbital moments", "method": {"name": "r²SCAN with spin–orbit coupling, in the projected form, by second variation, summed by tetrahedra", "program": "dft", "known_error": "On 20 ferromagnetic metals in our tests, given their measured structures and orders, it had the measured easy direction for 16 and the anisotropy constant within a factor of two for 10, but another order can reverse its sign. r²SCAN has no unique form for spins that can tilt. On 60 random magnets with small cells, in the DFT code but with smearing, older PAW data and coarser k-meshes, the spin–orbit part in its multicollinear form, which we trust less, differed from the projected form's by a median of 21%, and had the other sign for 6. In the projected form, second variation came within 10% of self-consistent runs for 56 of the 58 of those that had both."}, "notes": ["The anisotropy field is 2K/M, the magnetic hardness is √(K/μ₀M²), and the bound on the energy product is for a coercivity as large as that field.", "The anisotropy is for 0 K, and includes the dipolar energy. We haven't tested the orbital moments against measurements.", "The remaining notes are on the crystal's structure and ground state.", "A non-collinear magnetic order, of which none was calculated, may be lower.", "r²SCAN can give a metal moments that are too large, or that the real one lacks, and can choose the wrong order."], "structure": {"cell": {"a": 4.354, "b": 10.611, "c": 6.494}, "sites": [["Y", "4c", 0, 0.0776, 0.25], ["Mn", "4c", 0, 0.7925, 0.25], ["Ga", "8f", 0, 0.3741, 0.0564]], "relaxed_in": "r²SCAN", "starting_structure": "a calculated one from the Alexandria database"}, "values": {"anisotropy_constant_MJ_per_m3": 0.27, "anisotropy_energy_meV_per_magnetic_atom": 0.12, "easy_axis": "a", "hard_axis": "b", "direction_is_clear_of_the_k_point_error": true, "anisotropy_field_T": 1.3, "magnetic_hardness_parameter": 1.09, "bound_on_the_energy_product_kJ_per_m3": 56, "spin_magnetisation_T": 0.53, "orbital_moments_μB": {"spins along a": {"Y": -0.005, "Mn": 0.009}, "spins along c": {"Y": -0.001, "Mn": 0.01}}}, "ground_state": {"method": "r²SCAN", "program": "dft", "energy_above_hull_meV_per_atom": 34, "magnetic_order": "ferromagnetic"}, "notes_on_the_results": {"notes": ["Spin–orbit coupling is added to the collinear state by second variation. In r²SCAN the spin moments within atomic spheres are Y −0.12, Mn 3.73, Ga −0.06 μB.", "The easiest direction is a. Spins along c cost 0.124 meV per magnetic atom more, and along b, the hardest, 0.174. The barrier between the first two is K = 0.265 MJ/m³, to within about 0.008 from the k-points and how they are summed.", "In meV per magnetic atom, the energy along c less that along a is made of +0.120 from spin–orbit coupling in second variation with smearing, +0.005 from removing the smearing and −0.001 from the dipolar fields between the atoms (without a sample's shape). Half the change in each element's spin–orbit energy is Y +0.026, Mn +0.092, Ga +0.001. That splits what two elements cause together equally between them, and would add up to the first part if second order were exact.", "Orbital moments are means over a site's atoms, projected on orthogonalised (Löwdin) atomic orbitals, in second variation, and positive where parallel to the atom's spin.", "The dipolar part is summed over the spin density of the run without spin–orbit coupling. It leaves out each atom's field on itself, taking an atom to be all the points that lie nearest to it. With touching spheres as the atoms, it would be +0.000 meV per magnetic atom, in place of −0.001.", "In its projected form, r²SCAN sees the spin density only along the direction that is being tested, so a tilt of the spins away from that direction has no exchange field.", "The finest k-mesh has 2,400 points. The directions' energies are summed on it by tetrahedra, which have no smearing but converge more slowly with the k-mesh. The density, the spin and orbital moments and the elements' shares have a Gaussian smearing of 0.1 eV. The PAW data and the cutoff, of 528 eV, are the defaults of the DFT code."]}, "run_times": {"this_property": ["r²SCAN single point (8 atoms, 300 k-points, spin-polarised): 20 s on 4 vCPUs (Intel Xeon).", "NumPy and SciPy, dipolar sum over the spin density: 5 s on 4 vCPUs (Intel Xeon).", "r²SCAN single point with force-theorem magnetic anisotropy, continued from the converged state (8 atoms, 300 k-points, 2,400-point k-mesh for the non-self-consistent bands, spin-polarised): 3.0 min on 4 vCPUs (Intel Xeon).", "Together these used 14 vCPU-minutes."]}}